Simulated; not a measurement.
{"material": "amorphous SiO₂/largely crystalline HfO₂ with an oxide layer of 50% In and 50% Sr", "family": "dipole layers between amorphous silica and largely crystalline hafnia", "design": {"dopant": "Sr", "codopant": "In", "share": 50}, "added_cations_1e14_per_cm2": {"In": 3.63, "Sr": 3.63}, "method": "Learned potentials made this structure. NEP89 quenched the two films, and PET-MAD relaxed them, and then, with every mass set to 25 u, melted the middle of the stack at 5000 K, held it at 3200 K for 4.5 ps, cooled it to 1400 K in 9 ps and then to 100 K, and relaxed it. r²SCAN at 500 eV (PAW, Γ point, dipole correction) then relaxed it for up to 12 steps, towards 0.12 eV/Å. Atoms tagged 0 stayed where the potentials put them, and those tagged 2 moved as one body. The undoped stacks' and crystalline oxides' values were calculated beforehand in the DFT code, with the same PAW files. A threshold shift is the vacuum step of a blank, which is the same stack with a layer of HfO₂, less this stack's.", "check_against_measurements": "This method missed its check: for six elements, differences between mean shifts were 0.32 V off, where 0.25 was allowed and predicting no change gives 0.44. That supports a large change's direction, and not its size. The other quantities are unchecked. No measured shift was compared for In. Measured with Sr alone, in other stacks: the most negative of five caps of unknown dose (Kirsch et al., Applied Physics Letters, 2008), whose shifts were 0.25 to 0.6 V in size (Sivasubramani et al., VLSI Symposium 2007).", "limits": "There is no silicon channel, gate metal or fixed charge, and the layer was put at the interface by hand. The potentials have no explicit long-range electrostatics. PET-MAD's energies favour large dipoles more than r²SCAN's do, so it probably exaggerates differences between layers. The slab's free faces can set its gap. The melt's height is fixed by an assumed volume for each oxide, which the added thickness mostly repeats.", "note": "This is one small glass. Its step scatters from glass to glass by 0.6 to 1.2 V, depending on the layer, so only the mean of many is a prediction. A state's shares are as the DFT code divides it among the atoms, and another division would give other shares.", "zero_of_the_shifts": "The blank only adds HfO₂ to HfO₂, which should shift nothing, yet its vacuum step lies 0.26 ± 0.05 V from that of the stack with no layer, for an unknown cause. So the zero of these shifts is unsure by about that much, and those from the blank were mostly more negative than the measured ones.", "threshold_shift_of_all_cells_V": {"mean": -0.814, "standard_error": 0.07, "cells": 127, "mean_from_the_stack_with_no_layer": -0.549}, "r2SCAN": {"vacuum_step_hafnia_less_silica_eV": -0.888, "slab_gap_eV": 3.043, "highest_filled_state_shares": {"Si": 0.0, "O": 0.95, "Hf": 0.05, "In": 0.0, "Sr": 0.0}, "lowest_empty_state_shares": {"Si": 0.0, "O": 0.51, "Hf": 0.09, "In": 0.39, "Sr": 0.0}, "threshold_shift_V": -1.133, "largest_force_left_eV_per_angstrom": 0.116, "dopants": {"In": {"effective_coordination_number": 4.59, "oxygen_bond_angstrom": 2.12, "share_of_its_oxygens_on_Si": 0.25, "share_of_its_oxygens_on_Hf": 0.81}, "Sr": {"effective_coordination_number": 5.11, "oxygen_bond_angstrom": 2.536, "share_of_its_oxygens_on_Si": 0.35, "share_of_its_oxygens_on_Hf": 0.65}}, "Si_O_Si_bridges": 43, "oxygens_on_one_Si": 10, "O_O_bonds": 0}, "structure_from_the_learned_potentials": {"cell_angstrom": [10.5, 10.5, 29.0], "elements": "Si O O Si O O Si O O O O O O O O O O O Si Si O Si O O O O Si Si O O Si O O Si Si O Si O Si Si O O O O Si Si O O O O O O O Si Si O O O Si Si Si O O Si O O O Si O O O Si O Hf Hf O Hf O O O Hf O O Hf O O O O O O Hf Hf Hf O O O O Hf O Hf Hf O O Hf Hf O O Hf O Hf Hf O Hf O Hf O Hf O O O O O Hf O O Hf O O O Hf O O O O O O O O O O O Hf O Hf In O O O O O In Sr O Sr In O O Sr Sr In O O", "tags": "110110010111001001101111011001000100010100000111100100100011011010001010111222122112212221121211222211121221122221121111221122121121211221221112111111111111111111", "positions_angstrom": [[5.503, 9.0, 10.804], [3.42, 6.648, 9.92], [6.627, 9.704, 5.489], [9.893, 1.522, 12.363], [7.084, 5.723, 12.854], [6.718, 4.893, 7.682], [4.509, 2.993, 8.396], [5.897, 2.869, 9.193], [7.6, 8.615, 7.78], [0.826, 0.914, 13.031], [4.978, 5.25, 11.487], [6.533, 8.099, 9.982], [5.556, 5.339, 5.345], [1.045, 4.351, 6.006], [4.33, 9.836, 9.973], [8.348, 3.036, 8.346], [1.243, 9.675, 5.62], [7.316, 4.552, 10.415], [9.911, 6.264, 10.387], [0.204, 8.68, 6.396], [4.695, 7.98, 11.77], [7.558, 9.983, 12.63], [0.277, 9.187, 14.568], [2.961, 6.374, 12.677], [4.457, 6.346, 7.465], [8.849, 0.298, 12.145], [3.992, 6.529, 11.431], [7.862, 9.688, 6.565], [9.864, 2.401, 6.309], [10.486, 4.778, 10.156], [4.021, 10.445, 8.505], [7.293, 3.114, 5.897], [2.915, 6.08, 5.372], [0.678, 3.293, 10.044], [3.371, 5.82, 8.528], [4.822, 3.277, 6.816], [7.117, 3.914, 8.926], [1.116, 10.025, 10.293], [1.555, 5.878, 6.262], [6.444, 4.588, 11.814], [3.652, 4.265, 8.945], [3.831, 10.454, 5.385], [1.917, 5.953, 7.843], [3.85, 1.557, 8.595], [6.113, 4.17, 6.344], [1.39, 10.312, 14.168], [8.662, 6.635, 9.367], [9.422, 6.395, 11.944], [6.273, 10.159, 11.614], [1.891, 1.73, 6.238], [5.171, 9.845, 7.524], [2.621, 9.608, 13.369], [8.015, 0.734, 7.054], [0.844, 2.901, 6.742], [8.286, 6.838, 13.0], [9.223, 9.119, 5.887], [2.683, 10.059, 7.67], [0.941, 3.118, 8.356], [0.201, 8.946, 9.632], [7.989, 8.12, 9.246], [2.395, 0.167, 6.183], [2.0, 3.151, 10.957], [7.893, 9.119, 19.229], [8.362, 2.306, 6.875], [0.524, 7.408, 10.147], [4.749, 7.971, 5.466], [0.517, 7.113, 6.004], [4.431, 6.442, 5.851], [9.061, 9.127, 9.92], [0.293, 8.938, 8.003], [10.16, 2.246, 10.911], [5.069, 9.499, 5.924], [7.332, 3.395, 15.357], [5.818, 2.246, 19.338], [9.64, 8.139, 15.807], [3.724, 9.213, 21.835], [4.841, 7.465, 22.124], [6.206, 0.462, 23.596], [10.3, 7.312, 19.987], [3.722, 5.718, 21.836], [4.839, 0.464, 22.122], [7.275, 3.726, 19.24], [7.007, 0.082, 14.04], [7.505, 9.207, 23.225], [3.724, 2.216, 21.834], [8.766, 6.846, 14.536], [8.974, 5.711, 21.836], [6.25, 2.208, 21.638], [8.649, 0.458, 23.647], [1.884, 0.591, 15.528], [3.512, 1.949, 16.375], [2.256, 9.212, 23.229], [9.715, 5.81, 18.787], [3.4, 3.966, 23.648], [2.883, 6.07, 15.65], [5.442, 8.982, 17.566], [8.649, 3.956, 23.646], [4.838, 3.966, 22.122], [8.654, 7.46, 23.653], [7.501, 2.207, 23.222], [9.287, 3.106, 15.486], [10.387, 6.673, 16.95], [10.032, 4.032, 19.938], [2.253, 2.214, 23.224], [1.944, 9.787, 17.394], [0.957, 3.964, 23.598], [8.975, 9.207, 21.835], [8.902, 10.369, 18.136], [7.845, 6.286, 18.806], [10.093, 7.459, 22.127], [10.089, 3.959, 22.123], [1.004, 9.203, 21.645], [7.504, 5.708, 23.225], [8.042, 9.243, 16.345], [6.002, 9.179, 19.505], [3.405, 7.466, 23.655], [8.988, 2.72, 18.745], [5.198, 5.77, 17.664], [2.213, 3.373, 16.94], [5.08, 0.424, 19.993], [6.252, 9.206, 21.641], [6.212, 7.46, 23.598], [1.359, 5.099, 16.551], [4.791, 3.966, 20.034], [6.207, 3.962, 23.596], [2.253, 5.714, 23.228], [9.919, 1.005, 19.468], [1.0, 2.208, 21.64], [4.849, 2.539, 17.685], [6.088, 9.454, 15.71], [6.251, 5.709, 21.64], [2.687, 0.925, 18.057], [1.002, 5.708, 21.642], [7.395, 1.24, 18.574], [0.009, 9.376, 17.368], [3.399, 0.465, 23.646], [8.973, 2.207, 21.832], [2.689, 8.317, 18.704], [0.962, 7.459, 23.603], [0.958, 0.464, 23.597], [9.64, 4.158, 17.374], [6.134, 5.531, 19.417], [5.171, 7.381, 19.978], [10.089, 0.458, 22.123], [6.065, 2.088, 14.283], [2.96, 8.712, 16.093], [9.314, 1.649, 16.873], [7.799, 8.378, 12.722], [1.57, 5.423, 18.624], [6.24, 3.178, 12.517], [1.834, 6.985, 19.97], [2.217, 4.098, 13.273], [4.158, 3.078, 14.716], [5.641, 5.15, 15.367], [3.989, 7.343, 17.306], [0.413, 4.295, 14.975], [5.292, 7.8, 14.946], [2.653, 0.743, 11.338], [2.188, 2.991, 19.43], [3.291, 7.802, 14.209], [5.036, 0.639, 15.583], [9.363, 2.438, 13.572]]}, "structure_after_r2SCAN": {"cell_angstrom": [10.5, 10.5, 29.0], "elements": "Si O O Si O O Si O O O O O O O O O O O Si Si O Si O O O O Si Si O O Si O O Si Si O Si O Si Si O O O O Si Si O O O O O O O Si Si O O O Si Si Si O O Si O O O Si O O O Si O Hf Hf O Hf O O O Hf O O Hf O O O O O O Hf Hf Hf O O O O Hf O Hf Hf O O Hf Hf O O Hf O Hf Hf O Hf O Hf O Hf O O O O O Hf O O Hf O O O Hf O O O O O O O O O O O Hf O Hf In O O O O O In Sr O Sr In O O Sr Sr In O O", "tags": "110110010111001001101111011001000100010100000111100100100011011010001010111222122112212221121211222211121221122221121111221122121121211221221112111111111111111111", "positions_angstrom": [[5.517, 9.054, 10.761], [3.433, 6.71, 9.874], [6.627, 9.704, 5.489], [9.847, 1.734, 12.238], [7.07, 5.909, 12.75], [6.718, 4.893, 7.682], [4.509, 2.993, 8.396], [5.894, 2.879, 9.204], [7.6, 8.615, 7.78], [0.8, 1.172, 12.855], [4.964, 5.34, 11.462], [6.544, 8.118, 9.975], [5.556, 5.339, 5.345], [1.045, 4.351, 6.006], [4.294, 9.823, 9.956], [8.348, 3.036, 8.346], [1.243, 9.675, 5.62], [7.322, 4.674, 10.342], [9.967, 6.4, 10.388], [0.204, 8.68, 6.396], [4.722, 8.054, 11.755], [7.558, 10.167, 12.481], [0.22, 9.467, 14.348], [2.902, 6.523, 12.574], [4.457, 6.346, 7.465], [8.846, 0.484, 12.014], [3.989, 6.624, 11.386], [7.862, 9.688, 6.565], [9.864, 2.401, 6.309], [10.573, 4.941, 10.103], [4.021, 10.445, 8.505], [7.293, 3.114, 5.897], [2.915, 6.08, 5.372], [0.668, 3.418, 9.987], [3.371, 5.82, 8.528], [4.822, 3.277, 6.816], [7.117, 3.914, 8.926], [1.066, 10.226, 10.202], [1.555, 5.878, 6.262], [6.464, 4.738, 11.737], [3.652, 4.265, 8.945], [3.831, 10.454, 5.385], [1.917, 5.953, 7.843], [3.85, 1.557, 8.595], [6.113, 4.17, 6.344], [1.354, 10.574, 13.976], [8.728, 6.725, 9.354], [9.44, 6.514, 11.932], [6.285, 10.284, 11.449], [1.891, 1.73, 6.238], [5.171, 9.845, 7.524], [2.588, 9.866, 13.183], [8.015, 0.734, 7.054], [0.844, 2.901, 6.742], [8.269, 7.021, 12.924], [9.223, 9.119, 5.887], [2.683, 10.059, 7.67], [0.941, 3.118, 8.356], [0.193, 9.074, 9.62], [8.005, 8.175, 9.25], [2.395, 0.167, 6.183], [1.981, 3.252, 10.896], [7.749, 9.581, 18.973], [8.362, 2.306, 6.875], [0.56, 7.574, 10.207], [4.749, 7.971, 5.466], [0.517, 7.113, 6.004], [4.431, 6.442, 5.851], [9.049, 9.226, 9.896], [0.293, 8.938, 8.003], [10.075, 2.451, 10.792], [5.069, 9.499, 5.924], [7.279, 3.743, 15.18], [5.764, 2.746, 19.05], [9.568, 8.506, 15.632], [3.638, 9.73, 21.539], [4.755, 7.982, 21.828], [6.12, 0.979, 23.3], [10.245, 7.776, 19.678], [3.636, 6.236, 21.539], [4.753, 0.981, 21.825], [7.233, 4.21, 18.992], [6.974, 0.309, 13.852], [7.419, 9.724, 22.928], [3.638, 2.733, 21.537], [8.68, 7.098, 14.472], [8.888, 6.228, 21.539], [6.164, 2.725, 21.341], [8.563, 0.975, 23.35], [1.833, 0.905, 15.302], [3.456, 2.292, 16.137], [2.17, 9.729, 22.932], [9.636, 6.254, 18.526], [3.314, 4.483, 23.351], [2.838, 6.385, 15.46], [5.312, 9.386, 17.318], [8.563, 4.473, 23.349], [4.753, 4.484, 21.825], [8.568, 7.977, 23.356], [7.415, 2.724, 22.926], [9.23, 3.482, 15.287], [10.378, 7.064, 16.732], [9.958, 4.507, 19.682], [2.167, 2.731, 22.927], [1.872, 10.154, 17.166], [0.871, 4.482, 23.301], [8.89, 9.724, 21.539], [8.835, 10.791, 17.919], [7.79, 6.765, 18.485], [10.007, 7.976, 21.831], [10.003, 4.476, 21.826], [0.918, 9.72, 21.348], [7.418, 6.226, 22.928], [7.966, 9.593, 16.153], [5.868, 9.688, 19.235], [3.319, 7.984, 23.358], [8.93, 3.149, 18.533], [5.157, 6.193, 17.418], [2.122, 3.699, 16.638], [4.972, 0.958, 19.7], [6.166, 9.723, 21.344], [6.126, 7.977, 23.302], [1.289, 5.453, 16.316], [4.73, 4.463, 19.737], [6.121, 4.48, 23.3], [2.167, 6.232, 22.931], [9.835, 1.414, 19.286], [0.914, 2.725, 21.343], [4.8, 3.004, 17.378], [6.029, 9.74, 15.486], [6.166, 6.227, 21.343], [2.659, 1.28, 17.813], [0.916, 6.225, 21.346], [7.34, 1.711, 18.327], [-0.073, 9.776, 17.147], [3.314, 0.983, 23.35], [8.887, 2.724, 21.536], [2.62, 8.722, 18.478], [0.876, 7.976, 23.306], [0.872, 0.981, 23.301], [9.602, 4.552, 17.142], [6.096, 6.022, 19.154], [5.097, 7.865, 19.689], [10.004, 0.976, 21.826], [6.052, 2.357, 14.166], [2.829, 9.03, 15.857], [9.278, 2.033, 16.672], [7.816, 8.562, 12.582], [1.565, 5.782, 18.37], [6.338, 3.291, 12.37], [1.778, 7.355, 19.695], [2.125, 4.256, 13.131], [4.098, 3.36, 14.455], [5.512, 5.448, 15.172], [3.9, 7.721, 17.091], [0.314, 4.687, 14.734], [5.221, 8.093, 14.751], [2.667, 0.92, 11.208], [2.157, 3.374, 19.169], [3.216, 8.051, 14.017], [4.99, 0.946, 15.376], [9.322, 2.664, 13.435]]}, "run_times": ["melt and quench of 2 cells with the learned potential PET-MAD, 64 runs (162 atoms): 3,182 to 5,678 s each on 4 vCPUs (AMD EPYC, Intel Xeon).", "r²SCAN relaxation, 128 runs (162 atoms): 132 to 921 s each on 16 vCPUs (AMD EPYC, Intel Xeon).", "HSE06 single point, 4 runs (162 atoms): 503 to 770 s each on 16 vCPUs (AMD EPYC)."]}